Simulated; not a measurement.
{"formula": "Ti2CuIn", "space_group": "I4/mmm", "property": "Bader charges", "method": {"name": "r²SCAN, with Bader's analysis of the density", "program": "our DFT code", "known_error": "In our tests on over 100 crystals, our DFT code's and VASP's mean charges of an element differed by 0.01 e in the median, and by about 0.3 e at most, in perchlorates, where our DFT code's match a calculation with all the electrons."}, "notes": ["Sites are numbered by element in the order of the structure's list, and are given only where an element's atoms differ by 0.05 e or more.", "A Bader charge is not an oxidation state: in a salt it's usually smaller, and in an alloy it also counts how the atoms share the space.", "Our own script averages the atoms' charges, and gives any maximum of the density on a bond between two like atoms of a non-metal or metalloid to those atoms.", "Electrons between the atoms, as in an electride, count as an atom's unless the density has a maximum there.", "The remaining notes are on the crystal's structure and ground state.", "r²SCAN can give a metal moments that are too large, or that the real one lacks, and can choose the wrong order."], "structure": {"cell": {"a": 4.311, "c": 14.319}, "sites": [["Ti", "4c", 0, 0.5, 0], ["Ti", "4e", 0, 0, 0.1329], ["Cu", "4d", 0, 0.5, 0.25], ["In", "4e", 0, 0, 0.3602]], "relaxed_in": "r²SCAN", "starting_structure": "a calculated one from the Alexandria database"}, "values": {"mean_charges_e": {"Ti": 0.7, "Cu": -0.64, "In": -0.76}, "charges_of_unlike_sites_e": {"Ti1": 0.59, "Ti2": 0.81}, "mean_basin_volumes_Å3": {"Ti": 14.2, "Cu": 15.7, "In": 22.4}}, "ground_state": {"method": "r²SCAN", "program": "our DFT code", "energy_above_hull_meV_per_atom": 37, "magnetic_order": "antiferromagnetic"}, "run_times": {"this_property": ["Our DFT code, r²SCAN single point with Bader charges (16 atoms, 392 k-points, spin-polarised): 43 s on 16 vCPUs (AMD EPYC)."]}}